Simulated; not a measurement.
{"material": "amorphous Zr₀.₇Y₀.₃O₁.₈₅ on Si", "family": "amorphous insulators on silicon, germanium and other cubic channels", "design": {"channel": "Si", "host": "Zr", "guest": "Y", "share": 0.3, "nitrogen": 0}, "what": "one periodic stack of amorphous Zr₀.₇Y₀.₃O₁.₈₅ and Si(001), with two interfaces", "formula": "Y12Zr28O90Si88", "method": "A stack is periodic, with two abrupt interfaces on Si(001), and has no native oxide, interlayer, hydrogen or fixed charge. The insulator has just enough extra anions to take the electrons of the faces' cut bonds. The insulator was melted and quenched between the faces by the learned potential PET-MAD, with every mass set to 25 u, under restraints that keep the channel whole, its back bonds free of anions, the anions apart and the film unpolarised. Then r²SCAN relaxed it for up to about eight steps at one k-point, with the channel's inner planes held, and lined up the two sides by the potentials at their atoms. The insulator's edges are medians over 6 cells of the glass alone, which PET-MAD quenched and r²SCAN relaxed. They are from PBE0 with 1/ε∞ of exact exchange, in one snapshot of PET-MAD's zero-point and 300 K vibrations. The channel's edges are HSE06's at r²SCAN's lattice, with the valence edge raised as spin–orbit coupling raises r²SCAN's. The code is our DFT code, but for the channel's lattice and spin–orbit shift and the glass's ε∞, which are VASP's.", "check_against_measurements": {"summary": "This method failed its check, against internal photoemission from one group on 12 channels and photoemission from seven groups on silicon. Between channels, a change in the insulator's conduction edge over the channel's valence edge was 0.68 eV off (root mean square), where 0.5 was allowed and predicting no change gives 0.70. A change of insulator was 0.69 eV off for electrons, against 0.64, and 0.87 for holes, against 0.92. Without silica, both were about twice as far off as predicting no change. Against internal photoemission, the conduction edges of insulators other than silica lay 0.5 eV too low on silicon, on average, and 0.5 eV too high on germanium. Barriers for holes were 0.7 eV too high on average, and Al₂O₃'s and HfO₂'s on silicon 0.9 to 2.3 eV too high. Nine of the alloy channels weren't compared, SiGe among them. The channel's gap, which the barrier for electrons subtracts, is unchecked, as are the density, the permittivity and the bonds.", "properties": {}}, "caveats": ["The potential feels no long-range field, and it sets where the ions near the interface end up, and so the interface's dipole. Melting eight pairs again in r²SCAN moved their mean barriers by up to 0.7 eV, and the standard errors leave that out.", "A stack has a gap if r²SCAN gives it over 0.3 eV at its one k-point. The others are averaged in, and the mean is unsound if they are the majority.", "By our own rule, a cell is partly crystallised if its cations' strongest Bragg peak is over half a perfect crystal's. Glassy ones have 0.15 to 0.4 of it, and some lie between.", "The hybrid's gaps of these glasses can miss those of real films by about 2 eV either way. Silica's is 9.9 eV against a measured 8.9 (Afanas'ev and Stesmans, 2000)."], "why_null": "On silicon, melts by this potential put the conduction edges of Al₂O₃, AlN and ZrO₂ 0.9 to 1.7 eV below those from internal photoemission, so such melts' barriers are left null where the cations are mostly Al or mostly Zr.", "against_photoemission": "This very pair wasn't compared. In the check's ZrO₂ on Si, the insulator's conduction edge over the channel's valence edge is 0.57 eV below the median of 3 series of measurements (whose values span 1.0 eV), and the barrier for holes is 0.30 eV above the median of 3 series of measurements (whose values span 0.6 eV). This design may miss by another amount.", "this_stack": {"electron_barrier_ev": null, "hole_barrier_ev": null, "r2scan_gap_at_one_k_point_ev": 1.218}, "mean_of_all_stacks": {"electron_barrier_ev": null, "hole_barrier_ev": null, "percent_with_a_gap": 90.0}, "partly_crystallised": false, "strongest_bragg_peak_of_the_cations": 0.2, "mean_atom_of_the_channel_faces": {"bonds_to_insulator_anions": 2.0, "bonds_to_insulator_cations": 0.0, "bonds_along_the_face": 0.0, "share_with_under_four_bonds": 0.0}, "largest_force_left_ev_angstrom": 0.06, "quench_ps": 13.8, "structure_from_learned_potential": {"lattice_angstrom": [[10.88, 0.0, 0.0], [0.0, 10.88, 0.0], [0.0, 0.0, 30.461]], "sites_fractional": [["Si", 0.9839, 0.9673, 0.4473], ["Si", 0.2595, 0.2778, 0.4464], ["Si", 0.0078, 0.5294, 0.4504], ["Si", 0.2279, 0.7201, 0.4453], ["Si", 0.5147, 0.024, 0.4484], ["Si", 0.7305, 0.2245, 0.4524], ["Si", 0.4706, 0.4772, 0.4476], ["Si", 0.7542, 0.7873, 0.4451], ["Si", 0.1172, 0.386, 0.4036], ["Si", 0.3702, 0.1304, 0.4042], ["Si", 0.1254, 0.8678, 0.4014], ["Si", 0.3694, 0.6156, 0.4004], ["Si", 0.6228, 0.3697, 0.4065], ["Si", 0.8766, 0.123, 0.4063], ["Si", 0.6166, 0.8867, 0.3996], ["Si", 0.8625, 0.6296, 0.4053], ["Si", 0.9984, 0.2503, 0.3598], ["Si", 0.2499, 0.0003, 0.3587], ["Si", 0.9949, 0.746, 0.3577], ["Si", 0.2445, 0.4975, 0.3556], ["Si", 0.4998, 0.2496, 0.3584], ["Si", 0.7527, 0.0041, 0.3572], ["Si", 0.4967, 0.7486, 0.358], ["Si", 0.7455, 0.4974, 0.36], ["Si", 0.125, 0.125, 0.3125], ["Si", 0.375, 0.375, 0.3125], ["Si", 0.125, 0.625, 0.3125], ["Si", 0.375, 0.875, 0.3125], ["Si", 0.625, 0.125, 0.3125], ["Si", 0.875, 0.375, 0.3125], ["Si", 0.625, 0.625, 0.3125], ["Si", 0.875, 0.875, 0.3125], ["Si", 0.0, 0.0, 0.2679], ["Si", 0.25, 0.25, 0.2679], ["Si", 0.0, 0.5, 0.2679], ["Si", 0.25, 0.75, 0.2679], ["Si", 0.5, 0.0, 0.2679], ["Si", 0.75, 0.25, 0.2679], ["Si", 0.5, 0.5, 0.2679], ["Si", 0.75, 0.75, 0.2679], ["Si", 0.125, 0.375, 0.2232], ["Si", 0.375, 0.125, 0.2232], ["Si", 0.125, 0.875, 0.2232], ["Si", 0.375, 0.625, 0.2232], ["Si", 0.625, 0.375, 0.2232], ["Si", 0.875, 0.125, 0.2232], ["Si", 0.625, 0.875, 0.2232], ["Si", 0.875, 0.625, 0.2232], ["Si", 0.0, 0.25, 0.1786], ["Si", 0.25, 0.0, 0.1786], ["Si", 0.0, 0.75, 0.1786], ["Si", 0.25, 0.5, 0.1786], ["Si", 0.5, 0.25, 0.1786], ["Si", 0.75, 0.0, 0.1786], ["Si", 0.5, 0.75, 0.1786], ["Si", 0.75, 0.5, 0.1786], ["Si", 0.125, 0.125, 0.1339], ["Si", 0.375, 0.375, 0.1339], ["Si", 0.125, 0.625, 0.1339], ["Si", 0.375, 0.875, 0.1339], ["Si", 0.625, 0.125, 0.1339], ["Si", 0.875, 0.375, 0.1339], ["Si", 0.625, 0.625, 0.1339], ["Si", 0.875, 0.875, 0.1339], ["Si", 0.0021, 0.0033, 0.0905], ["Si", 0.2506, 0.2494, 0.0881], ["Si", 0.0044, 0.4994, 0.0887], ["Si", 0.2531, 0.7447, 0.0891], ["Si", 0.5014, 0.004, 0.0895], ["Si", 0.7499, 0.2488, 0.0887], ["Si", 0.5035, 0.5007, 0.088], ["Si", 0.7508, 0.747, 0.0891], ["Si", 0.1326, 0.379, 0.0424], ["Si", 0.3812, 0.1296, 0.0431], ["Si", 0.1287, 0.8774, 0.0484], ["Si", 0.3807, 0.6252, 0.0417], ["Si", 0.6318, 0.3769, 0.0429], ["Si", 0.8829, 0.13, 0.0446], ["Si", 0.6296, 0.8803, 0.0464], ["Si", 0.8808, 0.6251, 0.0445], ["Si", 0.9848, 0.2769, 0.9991], ["Si", 0.2698, 0.981, 0.0039], ["Si", 0.9881, 0.775, 0.0036], ["Si", 0.2773, 0.481, 0.9957], ["Si", 0.4873, 0.2746, 0.9978], ["Si", 0.782, 0.9786, 0.004], ["Si", 0.4833, 0.7836, 0.002], ["Si", 0.7775, 0.4842, 0.9989], ["Y", 0.1089, 0.8889, 0.8228], ["O", 0.1319, 0.3354, 0.701], ["Zr", 0.6584, 0.6678, 0.8115], ["O", 0.6828, 0.8639, 0.8114], ["Y", 0.5841, 0.9156, 0.6492], ["O", 0.2101, 0.0273, 0.9588], ["O", 0.5762, 0.0011, 0.883], ["O", 0.192, 0.5671, 0.8455], ["O", 0.9562, 0.1624, 0.6997], ["O", 0.1836, 0.221, 0.4877], ["O", 0.1015, 0.6134, 0.6809], ["Zr", 0.0046, 0.5882, 0.8198], ["O", 0.2962, 0.8505, 0.5773], ["Zr", 0.4447, 0.0178, 0.5588], ["O", 0.8381, 0.6161, 0.7856], ["O", 0.1076, 0.639, 0.4647], ["O", 0.2701, 0.0925, 0.5641], ["O", 0.6139, 0.2471, 0.7777], ["Zr", 0.7526, 0.8085, 0.5531], ["O", 0.0034, 0.9855, 0.8847], ["O", 0.499, 0.7166, 0.8575], ["Zr", 0.7888, 0.573, 0.7162], ["O", 0.1887, 0.1518, 0.6499], ["O", 0.6777, 0.778, 0.4914], ["Zr", 0.6781, 0.1405, 0.9097], ["O", 0.3056, 0.2264, 0.8962], ["Y", 0.3956, 0.2394, 0.6714], ["O", 0.3791, 0.3728, 0.982], ["O", 0.0934, 0.4828, 0.7693], ["O", 0.6782, 0.6533, 0.5662], ["O", 0.2229, 0.5347, 0.9506], ["O", 0.1757, 0.9409, 0.7485], ["O", 0.4341, 0.6141, 0.58], ["O", 0.0041, 0.745, 0.8598], ["O", 0.0317, 0.2327, 0.95], ["O", 0.06, 0.9783, 0.5869], ["O", 0.5454, 0.7146, 0.649], ["O", 0.1436, 0.6597, 0.5899], ["O", 0.3668, 0.374, 0.4633], ["Y", 0.1171, 0.7994, 0.5395], ["O", 0.9549, 0.48, 0.497], ["O", 0.2933, 0.6429, 0.7507], ["O", 0.3468, 0.5598, 0.6685], ["O", 0.9176, 0.9156, 0.7935], ["Zr", 0.9717, 0.3551, 0.8969], ["O", 0.1149, 0.1919, 0.7735], ["O", 0.0866, 0.2472, 0.8649], ["O", 0.7423, 0.0373, 0.9574], ["O", 0.3793, 0.3763, 0.7288], ["Zr", 0.9026, 0.0175, 0.6397], ["O", 0.7398, 0.6924, 0.8723], ["O", 0.479, 0.5054, 0.9072], ["Zr", 0.3363, 0.6578, 0.8214], ["O", 0.6242, 0.1204, 0.4635], ["O", 0.767, 0.5911, 0.6506], ["O", 0.9245, 0.7503, 0.5618], ["O", 0.5828, 0.2398, 0.861], ["Zr", 0.5151, 0.4041, 0.7747], ["O", 0.5627, 0.1527, 0.5659], ["O", 0.7824, 0.9721, 0.6872], ["O", 0.8713, 0.8733, 0.4627], ["O", 0.5626, 0.876, 0.571], ["Zr", 0.9952, 0.3302, 0.7578], ["Y", 0.262, 0.2125, 0.8236], ["Y", 0.4801, 0.6668, 0.7154], ["Y", 0.8399, 0.8818, 0.8625], ["O", 0.6734, 0.7239, 0.7412], ["O", 0.492, 0.5967, 0.7866], ["O", 0.8874, 0.4098, 0.7067], ["Zr", 0.1313, 0.1049, 0.714], ["O", 0.8226, 0.1911, 0.6317], ["O", 0.7234, 0.4026, 0.5788], ["Zr", 0.8815, 0.3766, 0.5441], ["O", 0.5226, 0.3816, 0.6291], ["O", 0.6583, 0.4671, 0.8216], ["O", 0.3739, 0.8804, 0.9889], ["O", 0.7151, 0.5433, 0.9562], ["O", 0.3942, 0.3693, 0.8263], ["O", 0.4817, 0.8753, 0.7146], ["O", 0.6781, 0.0277, 0.7542], ["O", 0.4139, 0.0215, 0.6293], ["Zr", 0.1278, 0.0996, 0.9065], ["Y", 0.4, 0.9095, 0.8713], ["O", 0.9265, 0.4025, 0.8267], ["O", 0.7771, 0.9294, 0.6044], ["Zr", 0.597, 0.5591, 0.614], ["Y", 0.9592, 0.6363, 0.623], ["Zr", 0.2235, 0.4984, 0.7163], ["O", 0.2588, 0.7706, 0.8819], ["O", 0.0534, 0.9844, 0.4956], ["Zr", 0.3675, 0.9575, 0.7535], ["O", 0.0571, 0.9501, 0.6745], ["O", 0.2529, 0.8196, 0.6657], ["Y", 0.4765, 0.7254, 0.5215], ["O", 0.2838, 0.7631, 0.4925], ["O", 0.9966, 0.2388, 0.5663], ["Zr", 0.137, 0.6542, 0.9088], ["O", 0.7976, 0.2972, 0.8961], ["O", 0.8851, 0.3843, 0.9819], ["O", 0.9618, 0.4557, 0.6003], ["O", 0.5871, 0.1715, 0.6683], ["Zr", 0.4468, 0.3333, 0.8929], ["O", 0.7942, 0.2708, 0.4976], ["O", 0.3301, 0.8377, 0.8052], ["O", 0.908, 0.7522, 0.7072], ["Zr", 0.7904, 0.8743, 0.7493], ["Zr", 0.1106, 0.1233, 0.5365], ["Zr", 0.7554, 0.3123, 0.828], ["Zr", 0.6168, 0.0638, 0.8142], ["Zr", 0.3015, 0.6809, 0.6205], ["O", 0.0808, 0.7259, 0.7779], ["Zr", 0.0947, 0.7776, 0.7154], ["O", 0.8425, 0.2397, 0.7753], ["O", 0.5426, 0.7563, 0.9544], ["O", 0.4584, 0.9636, 0.4934], ["Zr", 0.6043, 0.6326, 0.9135], ["O", 0.6236, 0.4903, 0.7237], ["O", 0.7714, 0.098, 0.8507], ["Y", 0.7454, 0.18, 0.7153], ["O", 0.5449, 0.2359, 0.9491], ["O", 0.9987, 0.5303, 0.8939], ["O", 0.2318, 0.028, 0.8559], ["O", 0.5159, 0.5591, 0.4876], ["Y", 0.9984, 0.3097, 0.6465], ["O", 0.8785, 0.871, 0.9898], ["O", 0.3256, 0.116, 0.7226], ["O", 0.431, 0.0573, 0.8063], ["Zr", 0.2236, 0.9734, 0.6254], ["O", 0.0542, 0.7349, 0.9591], ["Zr", 0.646, 0.2551, 0.609]]}, "structure_after_r2scan": {"lattice_angstrom": [[10.88, 0.0, 0.0], [0.0, 10.88, 0.0], [0.0, 0.0, 30.461]], "sites_fractional": [["Si", 0.984, 0.965, 0.4464], ["Si", 0.2604, 0.2763, 0.4463], ["Si", 0.0089, 0.5284, 0.449], ["Si", 0.2286, 0.7176, 0.4429], ["Si", 0.5162, 0.0216, 0.4469], ["Si", 0.7306, 0.2215, 0.4507], ["Si", 0.4717, 0.4739, 0.446], ["Si", 0.7551, 0.7849, 0.4431], ["Si", 0.1179, 0.3839, 0.4036], ["Si", 0.3695, 0.1286, 0.4043], ["Si", 0.1257, 0.8671, 0.4006], ["Si", 0.3708, 0.6131, 0.3993], ["Si", 0.6238, 0.3675, 0.4057], ["Si", 0.8779, 0.1215, 0.4059], ["Si", 0.6172, 0.8851, 0.3984], ["Si", 0.8631, 0.6274, 0.4045], ["Si", 0.9987, 0.2497, 0.3592], ["Si", 0.2499, 0.0, 0.3582], ["Si", 0.9947, 0.7452, 0.3572], ["Si", 0.2438, 0.4961, 0.3551], ["Si", 0.499, 0.2482, 0.3581], ["Si", 0.7533, 0.0038, 0.3566], ["Si", 0.4964, 0.7475, 0.3572], ["Si", 0.7453, 0.496, 0.3592], ["Si", 0.125, 0.125, 0.3125], ["Si", 0.375, 0.375, 0.3125], ["Si", 0.125, 0.625, 0.3125], ["Si", 0.375, 0.875, 0.3125], ["Si", 0.625, 0.125, 0.3125], ["Si", 0.875, 0.375, 0.3125], ["Si", 0.625, 0.625, 0.3125], ["Si", 0.875, 0.875, 0.3125], ["Si", 0.0, 0.0, 0.2679], ["Si", 0.25, 0.25, 0.2679], ["Si", 0.0, 0.5, 0.2679], ["Si", 0.25, 0.75, 0.2679], ["Si", 0.5, 0.0, 0.2679], ["Si", 0.75, 0.25, 0.2679], ["Si", 0.5, 0.5, 0.2679], ["Si", 0.75, 0.75, 0.2679], ["Si", 0.125, 0.375, 0.2232], ["Si", 0.375, 0.125, 0.2232], ["Si", 0.125, 0.875, 0.2232], ["Si", 0.375, 0.625, 0.2232], ["Si", 0.625, 0.375, 0.2232], ["Si", 0.875, 0.125, 0.2232], ["Si", 0.625, 0.875, 0.2232], ["Si", 0.875, 0.625, 0.2232], ["Si", 0.0, 0.25, 0.1786], ["Si", 0.25, 0.0, 0.1786], ["Si", 0.0, 0.75, 0.1786], ["Si", 0.25, 0.5, 0.1786], ["Si", 0.5, 0.25, 0.1786], ["Si", 0.75, 0.0, 0.1786], ["Si", 0.5, 0.75, 0.1786], ["Si", 0.75, 0.5, 0.1786], ["Si", 0.125, 0.125, 0.1339], ["Si", 0.375, 0.375, 0.1339], ["Si", 0.125, 0.625, 0.1339], ["Si", 0.375, 0.875, 0.1339], ["Si", 0.625, 0.125, 0.1339], ["Si", 0.875, 0.375, 0.1339], ["Si", 0.625, 0.625, 0.1339], ["Si", 0.875, 0.875, 0.1339], ["Si", 0.0029, 0.0022, 0.0903], ["Si", 0.2504, 0.2495, 0.088], ["Si", 0.0037, 0.4992, 0.0884], ["Si", 0.2529, 0.7445, 0.0889], ["Si", 0.5012, 0.0033, 0.0892], ["Si", 0.75, 0.2484, 0.0887], ["Si", 0.5026, 0.5005, 0.0877], ["Si", 0.7507, 0.7467, 0.089], ["Si", 0.1308, 0.3776, 0.0417], ["Si", 0.3795, 0.1285, 0.0426], ["Si", 0.1278, 0.8752, 0.0476], ["Si", 0.3788, 0.624, 0.0408], ["Si", 0.6299, 0.3751, 0.0426], ["Si", 0.8826, 0.1287, 0.0445], ["Si", 0.6283, 0.8782, 0.0458], ["Si", 0.8793, 0.624, 0.0438], ["Si", 0.9829, 0.2753, 0.9984], ["Si", 0.2685, 0.9798, 0.0035], ["Si", 0.9871, 0.7729, 0.0028], ["Si", 0.2749, 0.4791, 0.995], ["Si", 0.4852, 0.2733, 0.9973], ["Si", 0.7815, 0.9771, 0.0043], ["Si", 0.4816, 0.7823, 0.0013], ["Si", 0.7749, 0.4821, 0.9989], ["Y", 0.1052, 0.8835, 0.821], ["O", 0.127, 0.3251, 0.6985], ["Zr", 0.6535, 0.6606, 0.8103], ["O", 0.6826, 0.8558, 0.8107], ["Y", 0.5858, 0.8987, 0.6474], ["O", 0.2074, 0.0236, 0.958], ["O", 0.5757, 0.993, 0.8827], ["O", 0.1879, 0.5614, 0.8433], ["O", 0.9576, 0.1523, 0.6971], ["O", 0.1857, 0.22, 0.4882], ["O", 0.0891, 0.6026, 0.68], ["Zr", 0.0012, 0.5817, 0.8177], ["O", 0.3003, 0.841, 0.5743], ["Zr", 0.4468, 0.0081, 0.5575], ["O", 0.835, 0.6156, 0.7844], ["O", 0.1087, 0.638, 0.4635], ["O", 0.2725, 0.0836, 0.5631], ["O", 0.6116, 0.2377, 0.7769], ["Zr", 0.7567, 0.804, 0.5503], ["O", 0.0015, 0.9809, 0.883], ["O", 0.4971, 0.7114, 0.8552], ["Zr", 0.7842, 0.567, 0.7151], ["O", 0.212, 0.1362, 0.6516], ["O", 0.678, 0.7702, 0.4891], ["Zr", 0.6738, 0.134, 0.9095], ["O", 0.3033, 0.2168, 0.8945], ["Y", 0.3949, 0.2366, 0.6726], ["O", 0.3776, 0.3715, 0.9809], ["O", 0.0878, 0.4743, 0.7675], ["O", 0.6949, 0.6454, 0.5653], ["O", 0.2187, 0.5294, 0.9493], ["O", 0.1783, 0.9341, 0.746], ["O", 0.4409, 0.6041, 0.5757], ["O", 0.0019, 0.7393, 0.8582], ["O", 0.0298, 0.2306, 0.949], ["O", 0.0623, 0.976, 0.5864], ["O", 0.5368, 0.7004, 0.6459], ["O", 0.1456, 0.6534, 0.5875], ["O", 0.368, 0.3723, 0.4628], ["Y", 0.1208, 0.7925, 0.5365], ["O", 0.9566, 0.4776, 0.4955], ["O", 0.2856, 0.6383, 0.7472], ["O", 0.3351, 0.5481, 0.6648], ["O", 0.9145, 0.9106, 0.7923], ["Zr", 0.9701, 0.3481, 0.8952], ["O", 0.1131, 0.1835, 0.7723], ["O", 0.0847, 0.2411, 0.863], ["O", 0.7406, 0.0361, 0.9577], ["O", 0.3758, 0.3763, 0.728], ["Zr", 0.9049, 0.0108, 0.6394], ["O", 0.7356, 0.6849, 0.8711], ["O", 0.477, 0.5002, 0.9043], ["Zr", 0.3326, 0.652, 0.8202], ["O", 0.6249, 0.1177, 0.4627], ["O", 0.766, 0.5844, 0.6501], ["O", 0.9303, 0.7498, 0.5582], ["O", 0.5799, 0.2336, 0.8605], ["Zr", 0.5136, 0.3967, 0.7737], ["O", 0.5633, 0.1432, 0.5651], ["O", 0.7842, 0.9651, 0.687], ["O", 0.8706, 0.8718, 0.4619], ["O", 0.568, 0.8659, 0.5687], ["Zr", 0.9911, 0.3187, 0.7578], ["Y", 0.2629, 0.2007, 0.8214], ["Y", 0.473, 0.6538, 0.7129], ["Y", 0.8389, 0.8742, 0.8618], ["O", 0.6676, 0.7159, 0.7394], ["O", 0.4859, 0.5888, 0.7848], ["O", 0.8791, 0.3984, 0.7073], ["Zr", 0.1346, 0.0989, 0.7122], ["O", 0.8178, 0.1839, 0.6318], ["O", 0.7221, 0.3931, 0.5781], ["Zr", 0.8816, 0.3731, 0.542], ["O", 0.523, 0.3766, 0.6282], ["O", 0.6577, 0.459, 0.8187], ["O", 0.3734, 0.8804, 0.9879], ["O", 0.7109, 0.5396, 0.9558], ["O", 0.3919, 0.3591, 0.8249], ["O", 0.475, 0.8616, 0.7123], ["O", 0.6678, 0.0146, 0.7522], ["O", 0.42, 0.0009, 0.627], ["Zr", 0.1261, 0.095, 0.9055], ["Y", 0.3977, 0.9026, 0.8707], ["O", 0.9216, 0.3951, 0.8241], ["O", 0.7826, 0.9136, 0.6054], ["Zr", 0.6014, 0.5486, 0.6099], ["Y", 0.9572, 0.6378, 0.6197], ["Zr", 0.2153, 0.4911, 0.7141], ["O", 0.258, 0.7608, 0.8804], ["O", 0.0534, 0.9832, 0.4947], ["Zr", 0.369, 0.9494, 0.7526], ["O", 0.0598, 0.9426, 0.6727], ["O", 0.2507, 0.8051, 0.6622], ["Y", 0.4786, 0.722, 0.5176], ["O", 0.2872, 0.7591, 0.4899], ["O", 0.9953, 0.2366, 0.5653], ["Zr", 0.1319, 0.6485, 0.9075], ["O", 0.7967, 0.288, 0.8941], ["O", 0.8819, 0.3817, 0.9815], ["O", 0.9572, 0.4566, 0.5983], ["O", 0.5834, 0.1663, 0.668], ["Zr", 0.443, 0.3268, 0.8917], ["O", 0.7938, 0.2682, 0.496], ["O", 0.325, 0.8302, 0.8037], ["O", 0.9062, 0.7482, 0.7064], ["Zr", 0.7887, 0.8644, 0.7482], ["Zr", 0.1117, 0.1203, 0.5363], ["Zr", 0.7524, 0.3018, 0.8266], ["Zr", 0.6165, 0.0526, 0.8135], ["Zr", 0.3077, 0.6712, 0.6162], ["O", 0.0768, 0.7199, 0.7762], ["Zr", 0.0947, 0.7687, 0.7136], ["O", 0.8413, 0.2235, 0.7749], ["O", 0.5382, 0.7533, 0.953], ["O", 0.4617, 0.957, 0.4916], ["Zr", 0.601, 0.6277, 0.9128], ["O", 0.6204, 0.4824, 0.7224], ["O", 0.7681, 0.0896, 0.8498], ["Y", 0.7426, 0.1664, 0.7145], ["O", 0.5419, 0.2327, 0.9485], ["O", 0.9954, 0.5238, 0.8912], ["O", 0.2286, 0.0198, 0.8547], ["O", 0.5209, 0.5548, 0.4858], ["Y", 0.9798, 0.3159, 0.6476], ["O", 0.8785, 0.8705, 0.9892], ["O", 0.3296, 0.1163, 0.7272], ["O", 0.4314, 0.0431, 0.8078], ["Zr", 0.2272, 0.9619, 0.6237], ["O", 0.0503, 0.7314, 0.9576], ["Zr", 0.6435, 0.2465, 0.6085]]}, "definitions": "The barrier for holes is the channel's valence edge less the insulator's, and that for electrons is the insulator's conduction edge less the channel's. By our own rule, the glass's valence edge passes over one filled level for every 20 anions, which in oxides usually puts it 0.2 to 0.7 eV under the highest, and with nitrogen can put it further. Its conduction edge passes over up to as many empty levels that are spread over fewer than ten atoms.", "run_times": ["r²SCAN and HSE06 on the channel's crystal in our DFT code (8 atoms): 26 s on 16 vCPUs (Intel Xeon).", "melt, quench and vibrations of the glass with PET-MAD, 6 runs (97 atoms): 1,928 to 1,986 s each on 4 vCPUs (AMD EPYC).", "r²SCAN relaxation of the glass in our DFT code, 6 runs (97 atoms): 87 to 364 s each on 16 vCPUs (AMD EPYC, Intel Xeon).", "levels of the glass in our DFT code, once with HSE06 and twice with dielectric-dependent PBE0, 6 runs (97 atoms): 186 to 723 s each on 16 vCPUs (AMD EPYC, Intel Xeon).", "melt and quench of the insulator on the channel with PET-MAD, 10 runs (218 atoms): 582 to 1,185 s each on 16 vCPUs (AMD EPYC, Intel Xeon).", "r²SCAN relaxation of the stack in our DFT code, 10 runs (218 atoms): 94 to 195 s each on 16 vCPUs (AMD EPYC, Intel Xeon)."]}